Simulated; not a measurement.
{"fragment": "CH3CH2CH2CH", "formula": "C4H8", "face": "Al₃Ti(110)", "about": "Part of a network of reactions for the thermal atomic layer deposition of Al3Ti on itself. The slab was cut from the crystal at rev-vdW-DF2's lattice (a = 3.833, c = 8.610 Å), and is 8.1 Å thick, with its lowest 57% of atoms held and Al outermost. In rev-vdW-DF2 it had the lowest surface energy of 23 endings of 9 low-index faces that aren't polar, each in its smallest cell, at chemical potentials midway between those of the film's equilibria with its two neighbouring solids. In rev-vdW-DF2's tests of this slab with Cl, CO and an adatom, a finer k-mesh than the energies' moved an energy of adsorption by up to 0.03 eV (1.9%), a wider cell (where the site was the same) by 0.007 eV (0.5%), and more held layers by 0.07 eV (4.5%), where the percentages are of those energies' mean size.", "method": "Plane-wave PAW DFT. rev-vdW-DF2 made the structures and vibrations, from starts that learned potentials proposed, and r²SCAN+rVV10, optB88-vdW and RPBE are single points on those structures. optB88-vdW is close kin to rev-vdW-DF2, so their agreement shows little, and RPBE has no dispersion, so it binds large fragments too weakly. A star marks what is adsorbed. Each fragment is alone in its cell on a clean face, where a film that grows is crowded and rough. Energies are electronic, with no zero-point energy unless they say so. The slab is Al66Ti18, with its lowest 48 atoms held, in a cell of 1.40 nm² by 25 Å, with a dipole correction. Its k-mesh is 2×2 shifted for structures and 3×3 shifted for energies, which are extrapolated from a Gaussian smearing of 0.2 eV. Each energy had a search for lower electronic states. rev-vdW-DF2's also tested for a magnet, and the other methods have spin only where it found one. Free molecules and solids were relaxed in rev-vdW-DF2 too, in cells and meshes of their own, and each method has one cutoff for them and the slab. Atoms count as bonded within 1.22 times the sum of their covalent radii plus 0.1 Å, and hollows of different stacking aren't told apart. Wavenumbers are with the slab held still, so by the reduced mass the stretch of a bond to one of its atoms is too low, by up to about half where that atom is much the lighter.", "search": "The learned potential PET-MAD relaxed 112 starts, which were made by docking it at random sites. It then tried 64 changes to the lowest. Another learned potential relaxed 144 more starts. DFT relaxed 5 of the proposed structures.", "known_errors": ["Against 9 binding energies of H, O and small molecules on Ru, Rh and Ir, derived from measurements, the mean absolute error was 0.33 eV (29% of the mean size) in rev-vdW-DF2, 0.49 (43%) in r²SCAN+rVV10, 0.33 (29%) in optB88-vdW and 0.29 (25%) in RPBE. In rev-vdW-DF2, all of them were too strong. RPBE's error is mostly that of NH₃ and two alkanes, which it binds too weakly or not at all. In rev-vdW-DF2, 7 differences between them of over 0.2 eV (0.61 on average) were 25% off, and 100% had the right sign. So rev-vdW-DF2 missed our pass mark (0.2 eV and 25%, with differences under 50% off and 85% right in sign). Trends between faces are barely tested. No measured case had a halogen, a precursor or a large ligand, or was on Mo or a compound.", "A random 75 early fragments were searched again, about three times as hard and from another seed. In rev-vdW-DF2 that found a state over 0.1 eV lower (3% of a mean formation energy) in 6 of them, by at most 0.8 eV. The larger ones among them had had about 50 to 65 starts on PET-MAD, where later ones have 112."], "first_starts_that_became_something_else_on_PET-MAD": {"cyclo[CH(CH3)CH2CH2]*": 1, "CH3CH2CHCH2*": 1}, "formation_energy_eV": {"reaction": "4 CH4(g) → CH3CH2CH2CH* + 4 H2(g)", "rev-vdW-DF2": 2.67, "r²SCAN+rVV10": 3.04, "optB88-vdW": 2.59, "RPBE": 3.9, "range": "1.31 eV, 43% of their mean size (0.45 eV without RPBE)", "signs": "agree"}, "in_rev-vdW-DF2": {"bonded": "C to 2 Al and 1 Ti; H to 1 Ti", "bonds_to_the_slab_Å": {"C1–Al(s)": [1.98, 2.0], "C1–Ti(s)": [2.65], "H2–Ti(s)": [2.11]}, "own_bonds_Å": {"C1–C3": 1.54, "C3–C6": 1.54, "C6–C9": 1.53}, "bader_charge_e": -1.47, "bader_charges_e": {"C1": -1.41, "C3": 0.07, "C6": 0.06, "C9": 0.02}, "work_function_eV": {"clean": 4.3, "with_it": 4.13}, "d_band_centre_of_the_bonded_atoms_when_clean_eV": 1.23, "largest_move_of_a_slab_atom_Å": 0.26, "wavenumbers_cm-1": "54 61 78 135 166 228 303 398 429 526 671 755 826 856 942 1036 1049 1068 1203 1239 1291 1314 1332 1356 1416 1425 1443 1447 2516 2874 2900 2921 2929 2940 2978 3000", "poses_and_their_eV_above_it_on_the_structures_mesh": [["C to 2 Al and 1 Ti; H to 1 Ti", 0.0], ["C to 2 Al and 1 Ti; H to 1 Ti", 0.02], ["C to 2 Al", 0.04]], "structure_Å": "C1 0.00 0.00 1.07; H2 -0.14 1.12 0.89; C3 0.21 -0.13 2.59; H4 1.00 0.57 2.92; H5 0.60 -1.14 2.83; C6 -1.04 0.11 3.44; H7 -0.78 -0.04 4.50; H8 -1.79 -0.67 3.19; C9 -1.66 1.49 3.25; H10 -2.03 1.63 2.22; H11 -0.92 2.29 3.45; H12 -2.51 1.65 3.93; Ti(s) 0.03 1.39 -1.19; Al(s) -1.47 -0.93 0.12; Al(s) 1.48 -0.84 0.03"}, "run_times": ["a search for a fragment's poses with the learned potential PET-MAD (96 atoms): 846 s on 16 vCPUs (Intel Xeon).", "relaxations with a learned potential, and not DFT (96 atoms): 22 s on one shared H100.", "rev-vdW-DF2 relaxation of a slab, 6 runs (84 to 96 atoms): 22 to 256 s each on 16 vCPUs (AMD EPYC, Intel Xeon).", "rev-vdW-DF2 single point on a slab, with a search for lower electronic states, 3 runs (84 to 96 atoms): 16 to 232 s each on 16 vCPUs (AMD EPYC).", "r²SCAN+rVV10 single point on a slab, with a search for lower electronic states, 2 runs (84 to 96 atoms): 87 to 94 s each on 16 vCPUs (AMD EPYC).", "optB88-vdW single point on a slab, with a search for lower electronic states, 2 runs (84 to 96 atoms): 23 to 35 s each on 16 vCPUs (AMD EPYC).", "RPBE single point on a slab, with a search for lower electronic states, 2 runs (84 to 96 atoms): 21 to 77 s each on 16 vCPUs (AMD EPYC, Intel Xeon).", "rev-vdW-DF2 force constants of an adsorbate by finite differences in the DFT code, 2 runs (96 atoms): 472 to 782 s each on 16 vCPUs (AMD EPYC, Intel Xeon)."]}